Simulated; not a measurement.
{"material": "Pnma Ni₂Si(100) on P6₃/mmc ZrNi₃(10-11)", "family": "joints between two conductors", "design": {"substrate": "ZrNi3", "film": "Ni2Si", "fit": 1}, "method": "One abrupt interface between two stoichiometric slabs in vacuum, at 0 K, with the film strained to the substrate. Indices are on the axes of each space group's standard setting. Each crystal was relaxed beforehand in r²SCAN+rVV10 in VASP. The learned potential PET-MAD ranked its faces and endings, and with D3 chose the arrangement, and but for magnetic metals and some other magnets set the film's thinning and inner displacements and each slab's far face, which DFT holds as they are. r²SCAN+rVV10 in our DFT code (PAW, 480 eV, dipole correction) relaxed up to 6 Å on each side of the interface, and the same atoms of each slab alone, for up to three pairs of endings. The values are those of the pair with the highest work of separation less the cost of its two cuts, which is the potential's less what the bare slabs gain in DFT.", "check_against_measurements": {"summary": "The works were compared with published values for 30 pairs. The 6 pairs of solid elements, whose values rest on estimated surface energies, were 0.27 J/m² off (root mean square), but the 24 of a metal on a carbide, nitride or boride, mostly measured as liquid drops and then raised by 28% (the median by which the solid metals' calculated surface energies exceed their liquids' measured surface tensions), were 1.3 J/m² too high on average, and their differences hardly beat predicting none (1.15 against 1.26 J/m²). The work functions of 41 faces, nearly all of elements, were 0.31 eV off, and 0.11 eV too low on average. Works between other compounds, and the distance, are unchecked. About a fifth of the library was added after this comparison: most of its magnets, ordered alloys and semimetals, every crystal of over 24 atoms, and those with Pr, Nd or a noble gas.", "properties": {"work of separation": {"bar": "missed, with an error in a change of 1.18 J/m², against a bar of 0.45 and 1.44 for predicting no change", "least_change_taken_as_resolved": "1.45 J/m²"}, "contact potential": {"bar": "missed, with an error in a change of 0.41 eV, against a bar of 0.30 and 0.82 for predicting no change", "least_change_taken_as_resolved": "0.45 eV"}}}, "warnings": ["Nothing tests how far the two crystals would react in time, or whether this interface could be grown. Other faces, endings or oxygen contents can give very different values."], "caution": "Some of these results are doubtful; see the notes after them.", "substrate": {"formula": "ZrNi3", "space_group": "P6_3/mmc", "lattice_lengths_A": [5.248, 5.248, 4.263], "face": "(10-11)", "cells_in_the_ending": 1, "outer_planes_before_relaxing": "Ni₂, Ni₂ at 0.6 Å, ZrNi at 1.6 Å, ZrNi at 2.1 Å", "on_the_relaxed_bare_face": "each element's outermost atom lies at a depth of 0.0 Å for Ni and 1.4 Å for Zr", "bare_work_function_eV": 4.67}, "film": {"formula": "Ni2Si", "space_group": "Pnma", "lattice_lengths_A": [4.913, 3.698, 6.996], "face": "(100)", "cells_in_the_ending": 1, "outer_planes_before_relaxing": "NiSi, NiSi at 0.7 Å, Ni at 1.4 Å, Ni at 1.8 Å", "on_the_relaxed_bare_face": "each element's outermost atom lies at a depth of 0.0 Å for Ni and 0.0 Å for Si", "note": "The lattice lengths are the unstrained crystal's, and the bare levels the strained film's.", "bare_work_function_eV": 4.8}, "fit": "4 cells of Ni₂Si(100) on 3 of ZrNi₃(10-11), with [001] along [11-2-3], in 98.1 Å² and 216 atoms; the film is strained by −0.3% and −4.9% in the plane and +5.1% along its normal", "values": {"work_of_separation_J_per_m2": 4.79, "shortest_distance_across_A": 2.22, "contact_potential_eV": 0.12}, "standard_errors": {}, "definitions": {"work_of_separation_J_per_m2": "The energy to part the interface into two relaxed slabs, with the film still strained.", "shortest_distance_across_A": "The shortest distance between an atom of the substrate and one of the film.", "contact_potential_eV": "The film's work function less the substrate's, on the bare faces that join."}, "search": ["the learned potential PET-MAD, with D3's dispersion, relaxed 126 placings of 9 pairs of endings, and has a work of separation of 4.92 J/m² for this one", "ZrNi₃ ends, before relaxing and in one cell of its face, in Ni₂, Ni₂ at 0.6 Å, ZrNi at 1.6 Å, ZrNi at 2.1 Å", "Ni₂Si ends, before relaxing and in one cell of its face, in NiSi, NiSi at 0.7 Å, Ni at 1.4 Å, Ni at 1.8 Å"], "other_endings": ["in the same DFT with Ni₂Si ending in Ni, NiSi at 0.7 Å, NiSi at 1.3 Å, Ni at 2.0 Å, which ranks 0.41 J/m² behind: contact potential +0.36 eV and work of separation 4.27 J/m², with a bare work function of 5.03 eV for Ni₂Si and Ni–Ni nearest across (its joined cell's furthest atom, of Ni, moved 2.17 Å; less sure, for a rearranged joined cell)", "in the same DFT with Ni₂Si ending in Ni, Ni at 0.4 Å, NiSi at 1.1 Å, NiSi at 1.7 Å, which ranks 0.49 J/m² behind: contact potential +0.05 eV and work of separation 4.30 J/m², with a bare work function of 4.72 eV for Ni₂Si and Si–Ni nearest across (its joined cell's furthest atom, of Ni, moved 1.67 Å; less sure, for a rearranged joined cell)"], "bonding": "shortest distance across 2.22 Å (Si–Ni, the film's atom first); contacts within 1.17 times their covalent radii and 0.7 Å of both atoms' shortest: Si–Ni 28.5 per nm² at 2.22–2.68 Å, Ni–Ni 29.6 per nm² at 2.30–2.86 Å, Ni–Zr 4.1 per nm² at 2.63–3.07 Å, Si–Zr 2.0 per nm² at 2.95–2.96 Å", "structure": {"cell_A": [[-2.624, 6.232, 0.0], [-13.121, -6.232, 0.0], [0.0, 0.0, 38.4]], "symbols": "Zr Ni Ni Zr Ni Ni Ni Ni Zr Ni Ni Zr Ni Ni Ni Ni Zr Ni Ni Zr Ni Ni Ni Ni Zr Ni Ni Zr Ni Ni Ni Ni Zr Ni Ni Zr Ni Ni Ni Ni Zr Ni Ni Zr Ni Ni Ni Ni Zr Ni Ni Zr Ni Ni Ni Ni Zr Ni Ni Zr Ni Ni Ni Ni Zr Ni Ni Zr Ni Ni Ni Ni Zr Ni Ni Zr Ni Ni Ni Ni Zr Ni Ni Zr Ni Ni Ni Ni Zr Ni Ni Zr Ni Ni Ni Ni Ni Ni Ni Si Si Ni Ni Ni Ni Si Si Ni Ni Ni Ni Si Si Ni Ni Ni Ni Si Si Ni Ni Ni Ni Si Si Ni Ni Ni Ni Si Si Ni Ni Ni Ni Si Si Ni Ni Ni Ni Si Si Ni Ni Ni Ni Si Si Ni Ni Ni Ni Si Si Ni Ni Ni Ni Si Si Ni Ni Ni Ni Si Si Ni Ni Ni Ni Si Si Ni Ni Ni Ni Si Si Ni Ni Ni Ni Si Si Ni Ni Ni Ni Si Si Ni Ni Ni Ni Si Si Ni Ni Ni Ni Si Si Ni Ni Ni Ni Si Si Ni Ni Ni Ni Si Si Ni", "substrate_atoms": 96, "positions_from_the_learned_potential_A": [[-5.25, 2.01, 7.14], [-7.87, 2.23, 7.3], [-5.25, -0.51, 7.71], [-2.62, -0.38, 7.55], [-3.91, 3.78, 8.54], [-6.58, 3.78, 8.54], [-6.64, 1.26, 9.17], [-9.11, 1.26, 9.17], [-5.25, -0.8, 10.21], [-2.62, -0.7, 10.18], [-7.87, 2.81, 10.62], [-5.25, 2.9, 10.7], [-9.09, 0.84, 11.68], [-6.66, 0.84, 11.68], [-4.02, 4.59, 12.27], [-3.85, -1.64, 12.27], [-7.87, 2.54, 13.27], [-5.26, 2.63, 13.33], [-2.63, -0.1, 13.68], [-5.27, 0.01, 13.74], [-6.5, 4.18, 14.77], [-4.02, 4.17, 14.73], [-9.19, 1.67, 15.51], [-6.54, 1.7, 15.34], [-2.67, -0.36, 16.29], [-5.28, -0.21, 16.3], [-5.18, 3.22, 16.66], [-7.76, 3.53, 17.05], [-6.38, 1.44, 17.76], [-9.07, 1.7, 18.52], [-5.66, 3.44, 18.97], [-3.98, 5.07, 18.29], [-13.12, -4.22, 7.14], [-2.62, 2.23, 7.3], [-2.62, 5.72, 7.71], [-13.12, -0.38, 7.55], [-11.78, -2.45, 8.54], [-14.46, -2.45, 8.54], [-1.39, 1.26, 9.17], [-3.86, 1.26, 9.17], [-2.62, 5.43, 10.21], [-13.12, -0.7, 10.18], [-2.62, 2.81, 10.62], [-13.12, -3.33, 10.7], [-3.84, 0.84, 11.68], [-1.41, 0.84, 11.68], [-11.9, -1.64, 12.27], [-14.34, -1.64, 12.27], [-2.62, 2.54, 13.27], [-13.14, -3.64, 13.29], [-13.11, -0.08, 13.75], [-2.62, 6.21, 13.77], [-14.38, -2.05, 14.79], [-12.03, -2.09, 14.71], [-4.02, 1.69, 15.3], [-1.25, 1.67, 15.3], [-13.1, -0.34, 16.49], [-2.61, 5.96, 16.41], [-13.19, -3.04, 16.78], [-2.61, 3.36, 16.89], [-1.26, 1.26, 17.71], [-3.95, 1.28, 17.78], [-14.7, -1.03, 18.61], [-12.52, 0.1, 19.04], [-10.49, 2.01, 7.14], [-10.49, -4.0, 7.3], [-10.49, -0.51, 7.71], [-7.87, -0.38, 7.55], [-6.53, -2.45, 8.54], [-9.21, -2.45, 8.54], [-11.88, 1.26, 9.17], [-11.73, -4.97, 9.17], [-10.5, -0.8, 10.21], [-7.87, -0.7, 10.18], [-10.5, -3.42, 10.62], [-7.87, -3.33, 10.7], [-11.71, -5.39, 11.68], [-11.9, 0.84, 11.68], [-6.65, -1.64, 12.27], [-9.1, -1.64, 12.27], [-10.5, -3.69, 13.27], [-7.83, -3.68, 13.35], [-7.87, -0.09, 13.8], [-10.47, -0.06, 13.92], [-8.95, -2.1, 14.74], [-6.57, -2.04, 14.84], [-11.92, -4.59, 15.37], [-11.65, 1.66, 15.42], [-7.92, -0.35, 16.61], [-10.5, -0.08, 17.1], [-7.74, -2.92, 16.79], [-10.57, -2.81, 16.59], [-11.67, 1.83, 17.87], [-11.98, -4.82, 18.06], [-9.42, -2.0, 18.59], [-5.85, -0.64, 18.63], [-12.22, 0.16, 31.26], [-12.65, -3.56, 31.05], [-14.33, 0.5, 30.16], [-13.47, -1.56, 30.42], [-10.55, -3.88, 30.44], [-11.37, -1.84, 29.72], [-12.28, 0.39, 28.87], [-12.39, -3.99, 28.56], [-13.34, -1.78, 28.06], [-14.19, 0.26, 27.69], [-11.22, -2.09, 27.46], [-10.39, -4.11, 27.05], [-12.04, -0.15, 26.43], [-12.65, -3.35, 26.05], [-14.32, 0.61, 25.42], [-13.49, -1.41, 25.08], [-10.51, -3.75, 24.8], [-11.36, -1.73, 24.55], [-12.26, 0.53, 23.91], [-12.41, -3.94, 23.54], [-13.34, -1.74, 22.81], [-14.17, 0.33, 22.73], [-11.21, -2.1, 22.36], [-10.33, -4.12, 21.96], [-11.85, -0.11, 21.39], [-12.51, -3.51, 21.05], [-14.28, 0.54, 20.52], [-13.35, -1.54, 20.4], [-10.58, -3.82, 19.6], [-12.01, -2.27, 18.75], [-8.94, 1.72, 31.26], [-9.37, -2.01, 31.05], [-11.05, 2.06, 30.16], [-10.19, 0.0, 30.42], [-7.27, -2.32, 30.44], [-8.09, -0.28, 29.72], [-9.0, 1.95, 28.87], [-9.11, -2.44, 28.56], [-10.06, -0.22, 28.06], [-10.91, 1.82, 27.69], [-7.94, -0.53, 27.46], [-7.11, -2.56, 27.05], [-8.76, 1.41, 26.43], [-9.37, -1.79, 26.05], [-11.04, 2.17, 25.42], [-10.21, 0.15, 25.08], [-7.26, -2.16, 24.87], [-8.08, -0.16, 24.48], [-9.05, 2.15, 23.86], [-9.04, -2.47, 23.46], [-10.02, -0.2, 22.91], [-10.84, 1.83, 22.46], [-7.98, -0.53, 22.18], [-7.19, -2.53, 21.62], [-8.83, 1.44, 21.28], [-9.54, -1.84, 20.97], [-11.04, 2.06, 20.19], [-10.33, -0.08, 19.49], [-7.27, -2.42, 19.11], [-8.07, -0.31, 19.68], [-5.66, 3.28, 31.26], [-6.09, -0.45, 31.05], [-7.77, 3.62, 30.16], [-6.91, 1.56, 30.42], [-3.98, -0.76, 30.44], [-4.81, 1.28, 29.72], [-5.72, 3.51, 28.87], [-5.83, -0.88, 28.56], [-6.78, 1.34, 28.06], [-7.63, 3.38, 27.69], [-4.66, 1.03, 27.46], [-3.83, -1.0, 27.05], [-5.48, 2.97, 26.43], [-6.09, -0.24, 26.05], [-7.76, 3.73, 25.42], [-6.93, 1.71, 25.08], [-3.99, -0.63, 24.8], [-4.82, 1.4, 24.47], [-5.86, 3.59, 23.88], [-5.86, -0.96, 23.48], [-6.84, 1.34, 22.85], [-7.71, 3.39, 22.37], [-4.68, 1.08, 22.22], [-3.86, -0.95, 21.93], [-5.63, 3.03, 21.41], [-6.07, -0.38, 21.06], [-7.82, 3.74, 20.1], [-7.01, 1.67, 19.88], [-3.7, -0.66, 19.33], [-4.81, 1.27, 19.91], [-2.38, 4.83, 31.26], [-2.81, 1.11, 31.05], [-4.49, 5.17, 30.16], [-3.63, 3.12, 30.42], [-0.7, 0.8, 30.44], [-1.53, 2.84, 29.72], [-2.44, 5.07, 28.87], [-2.55, 0.68, 28.56], [-3.5, 2.9, 28.06], [-4.35, 4.94, 27.69], [-1.38, 2.59, 27.46], [-0.55, 0.56, 27.05], [-2.2, 4.53, 26.43], [-2.81, 1.32, 26.05], [-4.48, 5.29, 25.42], [-3.65, 3.27, 25.08], [-0.7, 0.92, 24.8], [-1.53, 2.95, 24.47], [-2.45, 5.16, 23.92], [-2.6, 0.76, 23.51], [-3.54, 2.95, 22.81], [-4.42, 5.0, 22.79], [-1.39, 2.62, 22.19], [-0.55, 0.55, 22.07], [-2.28, 4.55, 21.33], [-2.65, 1.21, 20.93], [-4.49, 5.08, 20.57], [-3.5, 3.15, 19.74], [-0.59, 0.58, 19.72], [-1.31, 2.86, 19.49]], "relaxed_positions_A": [[-5.25, 2.01, 7.14], [-7.87, 2.23, 7.3], [-5.25, -0.51, 7.71], [-2.62, -0.38, 7.55], [-3.91, 3.78, 8.54], [-6.58, 3.78, 8.54], [-6.64, 1.26, 9.17], [-9.11, 1.26, 9.17], [-5.25, -0.8, 10.21], [-2.62, -0.7, 10.18], [-7.87, 2.81, 10.62], [-5.25, 2.9, 10.7], [-9.09, 0.84, 11.68], [-6.66, 0.84, 11.68], [-4.02, 4.59, 12.27], [-3.85, -1.64, 12.27], [-7.87, 2.54, 13.27], [-5.26, 2.63, 13.32], [-2.63, -0.09, 13.69], [-5.27, 0.01, 13.75], [-6.51, 4.18, 14.77], [-4.02, 4.18, 14.73], [-9.19, 1.66, 15.52], [-6.55, 1.71, 15.36], [-2.69, -0.38, 16.3], [-5.29, -0.21, 16.32], [-5.19, 3.23, 16.68], [-7.76, 3.54, 17.07], [-6.4, 1.42, 17.77], [-9.1, 1.69, 18.51], [-5.64, 3.4, 19.01], [-3.97, 5.05, 18.26], [-13.12, -4.22, 7.14], [-2.62, 2.23, 7.3], [-2.62, 5.72, 7.71], [-13.12, -0.38, 7.55], [-11.78, -2.45, 8.54], [-14.46, -2.45, 8.54], [-1.39, 1.26, 9.17], [-3.86, 1.26, 9.17], [-2.62, 5.43, 10.21], [-13.12, -0.7, 10.18], [-2.62, 2.81, 10.62], [-13.12, -3.33, 10.7], [-3.84, 0.84, 11.68], [-1.41, 0.84, 11.68], [-11.9, -1.64, 12.27], [-14.34, -1.64, 12.27], [-2.62, 2.54, 13.27], [-13.14, -3.64, 13.29], [-13.1, -0.07, 13.76], [-2.62, 6.21, 13.76], [-14.38, -2.04, 14.78], [-12.03, -2.09, 14.71], [-4.03, 1.69, 15.3], [-1.24, 1.67, 15.29], [-13.11, -0.35, 16.51], [-2.61, 5.95, 16.38], [-13.19, -3.03, 16.79], [-2.6, 3.34, 16.86], [-1.26, 1.25, 17.67], [-3.97, 1.28, 17.79], [-14.69, -1.07, 18.59], [-12.48, 0.08, 19.08], [-10.49, 2.01, 7.14], [-10.49, -4.0, 7.3], [-10.49, -0.51, 7.71], [-7.87, -0.38, 7.55], [-6.53, -2.45, 8.54], [-9.21, -2.45, 8.54], [-11.88, 1.26, 9.17], [-11.73, -4.97, 9.17], [-10.5, -0.8, 10.21], [-7.87, -0.7, 10.18], [-10.5, -3.42, 10.62], [-7.87, -3.33, 10.7], [-11.71, -5.39, 11.68], [-11.9, 0.84, 11.68], [-6.65, -1.64, 12.27], [-9.1, -1.64, 12.27], [-10.5, -3.69, 13.27], [-7.83, -3.68, 13.34], [-7.88, -0.09, 13.81], [-10.47, -0.06, 13.93], [-8.95, -2.11, 14.75], [-6.57, -2.04, 14.84], [-11.9, -4.59, 15.36], [-11.66, 1.65, 15.41], [-7.93, -0.38, 16.62], [-10.51, -0.15, 17.16], [-7.75, -2.94, 16.8], [-10.57, -2.82, 16.61], [-11.69, 1.81, 17.86], [-11.97, -4.83, 18.04], [-9.41, -2.03, 18.63], [-5.83, -0.64, 18.66], [-12.23, 0.15, 31.35], [-12.66, -3.57, 31.14], [-14.34, 0.49, 30.25], [-13.47, -1.57, 30.51], [-10.55, -3.89, 30.53], [-11.38, -1.85, 29.81], [-12.29, 0.38, 28.96], [-12.39, -4.0, 28.66], [-13.34, -1.79, 28.15], [-14.2, 0.25, 27.79], [-11.22, -2.1, 27.55], [-10.4, -4.12, 27.14], [-12.05, -0.16, 26.52], [-12.65, -3.36, 26.15], [-14.32, 0.6, 25.51], [-13.5, -1.42, 25.17], [-10.52, -3.74, 24.93], [-11.37, -1.74, 24.61], [-12.3, 0.56, 23.98], [-12.37, -4.05, 23.59], [-13.35, -1.81, 22.9], [-14.13, 0.25, 22.67], [-11.2, -2.13, 22.42], [-10.34, -4.12, 21.94], [-11.86, -0.13, 21.46], [-12.57, -3.51, 21.1], [-14.29, 0.54, 20.48], [-13.36, -1.53, 20.41], [-10.58, -3.84, 19.59], [-12.0, -2.27, 18.75], [-8.95, 1.71, 31.35], [-9.38, -2.02, 31.14], [-11.06, 2.05, 30.25], [-10.19, -0.01, 30.51], [-7.27, -2.33, 30.53], [-8.1, -0.29, 29.81], [-9.01, 1.94, 28.96], [-9.11, -2.45, 28.66], [-10.06, -0.23, 28.15], [-10.92, 1.81, 27.79], [-7.94, -0.54, 27.55], [-7.12, -2.57, 27.14], [-8.77, 1.4, 26.52], [-9.37, -1.8, 26.15], [-11.04, 2.16, 25.51], [-10.22, 0.14, 25.17], [-7.26, -2.18, 24.96], [-8.09, -0.17, 24.56], [-9.06, 2.16, 23.92], [-9.04, -2.52, 23.52], [-10.03, -0.21, 23.0], [-10.83, 1.82, 22.47], [-7.98, -0.56, 22.28], [-7.17, -2.54, 21.64], [-8.8, 1.4, 21.34], [-9.52, -1.82, 21.03], [-11.04, 2.09, 20.19], [-10.31, -0.08, 19.58], [-7.24, -2.41, 19.14], [-8.06, -0.31, 19.68], [-5.67, 3.27, 31.35], [-6.1, -0.46, 31.14], [-7.78, 3.61, 30.25], [-6.91, 1.55, 30.51], [-3.99, -0.77, 30.53], [-4.82, 1.27, 29.81], [-5.73, 3.5, 28.96], [-5.83, -0.89, 28.66], [-6.78, 1.33, 28.15], [-7.64, 3.37, 27.79], [-4.66, 1.02, 27.55], [-3.84, -1.01, 27.14], [-5.49, 2.96, 26.52], [-6.09, -0.25, 26.15], [-7.76, 3.72, 25.51], [-6.94, 1.7, 25.17], [-4.0, -0.63, 24.92], [-4.82, 1.38, 24.55], [-5.86, 3.63, 23.95], [-5.83, -1.0, 23.53], [-6.83, 1.33, 22.93], [-7.68, 3.36, 22.39], [-4.67, 1.04, 22.29], [-3.85, -0.95, 21.85], [-5.58, 2.99, 21.48], [-6.11, -0.35, 21.1], [-7.78, 3.77, 20.14], [-7.0, 1.67, 19.91], [-3.66, -0.67, 19.28], [-4.77, 1.25, 19.95], [-2.39, 4.82, 31.35], [-2.82, 1.1, 31.14], [-4.5, 5.16, 30.25], [-3.63, 3.11, 30.51], [-0.71, 0.79, 30.53], [-1.54, 2.83, 29.81], [-2.45, 5.06, 28.96], [-2.55, 0.67, 28.66], [-3.5, 2.89, 28.15], [-4.36, 4.93, 27.79], [-1.38, 2.58, 27.55], [-0.56, 0.55, 27.14], [-2.21, 4.52, 26.52], [-2.81, 1.31, 26.15], [-4.48, 5.28, 25.51], [-3.66, 3.26, 25.17], [-0.7, 0.91, 24.91], [-1.53, 2.93, 24.59], [-2.47, 5.17, 23.98], [-2.57, 0.64, 23.57], [-3.52, 2.89, 22.94], [-4.4, 4.91, 22.73], [-1.37, 2.51, 22.37], [-0.52, 0.47, 22.04], [-2.26, 4.39, 21.38], [-2.61, 1.26, 20.97], [-4.45, 5.06, 20.53], [-3.46, 3.13, 19.67], [-0.6, 0.58, 19.69], [-1.27, 2.86, 19.43]], "largest_force_eV_per_A": 0.019}, "notes_on_the_results": {"warnings": ["The joined cell has rearranged, moving an atom of Ni in ZrNi₃ by 1.9 Å, and another search could end elsewhere."]}, "run_times": ["structure search with the learned potential PET-MAD and D3 (216 atoms): 971 s on 16 vCPUs (Intel Xeon).", "r²SCAN+rVV10 relaxation of a slab in our DFT code, 7 runs (96 to 216 atoms): 350 to 1,924 s each on 16 vCPUs (AMD EPYC, Intel Xeon).", "r²SCAN+rVV10 single point of a slab in our DFT code, 3 runs (216 atoms): 300 to 477 s each on 60 vCPUs (Intel Xeon).", "r²SCAN+rVV10 single point of a slab in our DFT code, 4 runs (96 to 120 atoms): 141 to 257 s each on 16 vCPUs (Intel Xeon)."]}